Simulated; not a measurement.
{"material": "amorphous Ge₃₈Se₅₄S₈", "nominal_atomic_percent": {"Ge": 38.0, "S": 8.0, "Se": 54.0}, "how_its_cells_were_made": "A learned potential (a NEP) cooled 6 melts of about 100 atoms (starting temperature 1200 K) at 0.7 K/ps, under 0.3 GPa, and another, PET-MAD, annealed them. VASP, in r²SCAN+rVV10 without spin, then relaxed each glass's atoms and volume at 0 K. The melts were cooled under a load, which was chosen to bring six trial glasses near their measured densities. So fast a quench leaves more disorder than a real glass has, and the composition may really crystallise or unmix.", "cell": "Number 4 of 6. One cell's values scatter about the glass's.", "atoms_in_the_cell": {"Ge": 38, "S": 8, "Se": 54}, "structure": {"method": "A learned potential's quench, last relaxed in r²SCAN+rVV10 by our DFT code.", "cubic_cell_side_angstrom": 14.09, "positions_angstrom": {"Ge": [[9.11, 13.3, 8.41], [12.05, 0.57, 9.27], [7.39, 11.19, 0.43], [4.89, 8.28, 7.41], [2.52, 1.13, 12.21], [13.49, 7.03, 8.21], [1.0, 1.82, 4.62], [7.85, 10.46, 6.86], [2.8, 11.68, 11.58], [9.68, 13.09, 12.91], [1.0, 12.48, 6.11], [5.13, 3.3, 11.14], [0.39, 13.01, 13.75], [7.45, 2.06, 2.28], [10.17, 8.06, 8.56], [2.09, 2.85, 1.82], [5.91, 5.56, 8.42], [6.2, 0.61, 13.44], [12.91, 4.13, 2.71], [11.55, 6.07, 11.16], [8.27, 13.89, 4.97], [12.05, 10.76, 6.84], [4.71, 14.09, 6.59], [1.87, 8.78, 5.97], [2.2, 9.56, 2.69], [13.92, 11.89, 2.54], [12.29, 2.01, 5.84], [10.92, 10.52, 0.63], [6.06, 8.68, 1.45], [4.25, 0.18, 9.18], [4.22, 2.6, 4.02], [1.06, 6.21, 10.7], [13.78, 6.53, 14.0], [10.42, 6.03, 1.07], [9.43, 3.22, 3.29], [3.01, 7.99, 13.12], [8.47, 5.05, 10.63], [8.25, 6.3, 3.27]], "S": [[0.51, 1.1, 13.21], [5.57, 10.86, 1.7], [11.38, 6.24, 8.03], [1.69, 12.43, 1.38], [2.9, 0.95, 3.19], [2.74, 8.57, 7.99], [8.09, 11.36, 8.89], [0.87, 8.42, 13.62]], "Se": [[5.19, 6.2, 6.26], [12.31, 4.38, 4.96], [7.66, 0.63, 7.14], [10.52, 7.16, 3.12], [8.87, 11.56, 5.02], [0.25, 6.0, 2.14], [2.83, 7.67, 4.18], [5.44, 3.42, 2.17], [6.62, 7.96, 3.65], [11.53, 3.96, 0.79], [9.19, 12.22, 1.52], [2.12, 0.35, 6.75], [6.12, 1.15, 10.77], [9.66, 0.36, 10.37], [10.45, 10.8, 12.37], [5.54, 10.31, 6.37], [11.54, 2.67, 8.01], [9.18, 7.41, 10.73], [5.99, 7.73, 9.43], [0.75, 5.12, 8.62], [8.78, 8.27, 6.67], [14.03, 4.83, 12.35], [8.01, 4.4, 8.43], [2.34, 4.09, 4.06], [8.23, 1.77, 0.02], [3.64, 13.32, 13.08], [0.09, 11.46, 7.97], [4.18, 4.07, 9.12], [7.18, 12.47, 12.5], [2.52, 10.95, 5.06], [13.93, 8.21, 10.25], [4.25, 7.16, 0.92], [8.11, 5.56, 0.97], [13.66, 8.12, 6.11], [6.55, 4.98, 12.05], [7.83, 8.91, 13.98], [11.18, 13.21, 7.29], [10.17, 1.07, 4.23], [13.48, 13.23, 4.47], [3.6, 3.09, 12.96], [3.3, 6.44, 11.35], [10.27, 3.99, 11.65], [4.16, 9.91, 12.41], [8.09, 4.62, 4.89], [11.45, 9.91, 9.13], [13.81, 1.98, 2.31], [0.42, 11.61, 11.82], [5.06, 2.43, 6.18], [11.55, 7.45, 13.54], [12.4, 12.84, 0.89], [13.76, 9.61, 2.95], [2.13, 1.13, 9.91], [3.91, 11.9, 9.5], [6.54, 0.04, 3.35]]}}, "density": {"method": "The volume that VASP's r²SCAN+rVV10 gave after the learned potential's quench.", "known_error": "It was about 4% under the measured density in 32 chalcogenide glasses and films.", "g_per_cm3": 4.32}, "thermal_conductivity": {"method": "Calculated by the harmonic theory of Allen and Feldman, in r²SCAN+rVV10 without spin, by our plane-wave PAW DFT code. That relaxed the cell's atoms again at its volume, to 0.003 eV/Å, and found its force constants by perturbation theory, at 300 eV and Γ. They were interpolated to 4×4×4 wavevectors, with the long-ranged forces of the Born charges. A mode's diffusivity sums its couplings to the others by the heat flux, and we gave that sum's delta function a Gaussian's standard deviation of 0.44 meV, which is four spacings of the lower half of the modes. The modes have Bose–Einstein statistics, and the structure is frozen at every temperature. Anharmonicity, the long free paths of sound waves, any electrons' heat and a film's interfaces are left out.", "known_error": "It usually reads low, and it failed its check on changes. For about 35 chalcogenide glasses and films at room temperature, it gave a median of about 0.75 of the measured value, and 0.6 to 1.15 for eight in ten. Most bulk selenides read about 0.7, as did Ge₂Sb₂Te₅, the best-measured film, while one laboratory's films and two Te-rich glasses mostly read high. It followed the changes among bulk Ge–Ga–Se glasses, but among like tellurides it did worse than assuming none. Other temperatures are unchecked, and many such glasses soften or crystallise below 600 K.", "at_300_k_w_per_m_k": 0.178, "along_x_y_and_z_at_300_k_w_per_m_k": [0.189, 0.17, 0.175], "by_temperature_w_per_m_k": {"100 K": 0.156, "150 K": 0.168, "200 K": 0.174, "250 K": 0.176, "300 K": 0.178, "400 K": 0.18, "500 K": 0.181, "600 K": 0.181}}, "dielectric_response": {"method": "Perturbation theory in r²SCAN+rVV10 by our DFT code, on one shifted k-point, with the ions' part from the harmonic modes at Γ. One soft mode can dominate that part in a cell.", "known_error": "These weren't checked against measurements, and defect levels in a quenched cell's gap can inflate them. In 99 chalcogenide cells the electronic constant was a median 6% above that of a method in VASP, and the static one 9%.", "electronic_dielectric_constant": 7.39, "static_dielectric_constant": 11.8, "mean_born_charges_e": {"Ge": 2.38, "S": -1.61, "Se": -1.44}}, "run_times": ["r²SCAN+rVV10 relaxation, perturbation theory with a field and Allen–Feldman sums in our DFT code (100 atoms): 848 s on 16 vCPUs (AMD EPYC)."]}